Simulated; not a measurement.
{"formula": "Rb2TeS2", "space_group": "Cmc2_1", "property": "effective masses", "method": {"name": "r²SCAN+rVV10 without spin–orbit coupling or phonons, as the bare bands' conductivity masses, averaged over each edge's carriers at 300 K", "program": "The DFT code and BoltzTraP2 26.3.1", "known_error": "In our tests against HSE06 with spin–orbit coupling, r²SCAN's mean masses were 8% off for the electrons of 12 semiconductors and 13% off for the holes of nine, which were mostly too light."}, "notes": ["A carrier's mass is the harmonic mean over directions.", "The distance to the next band is the least at one k-point, among the states within 0.1 eV of the edge.", "Spin–orbit coupling on its heavy atoms can change the masses markedly.", "Coordinates of k are in the reciprocal axes of the conventional cell.", "The remaining notes are on the crystal's structure and ground state.", "The gap in r²SCAN+rVV10 is typically 20 to 30% too narrow, by our tests."], "values": {"electron_mass_mₑ": 0.61, "electron_masses_by_direction_mₑ": {"along a": 0.33, "along c": 0.54, "along b": 41}, "electron_density_of_states_mass_mₑ": 1.8, "effective_density_of_conduction_states_at_300_K_per_cm3": 6e+19, "conduction_bottom_at": "near k = (0, 0.56, 0)", "distance_to_the_next_conduction_band_eV": 0.19, "hole_mass_mₑ": 1.8, "hole_masses_by_direction_mₑ": {"along a": 1.6, "along b": 1.7, "along c": 2.0}, "hole_density_of_states_mass_mₑ": 2.4, "effective_density_of_valence_states_at_300_K_per_cm3": 9.1e+19, "valence_top_at": "near k = (0, 1, 0.17)", "distance_to_the_next_valence_band_eV": 0.24}, "structure": {"cell": {"a": 7.621, "b": 10.672, "c": 7.789}, "sites": [["Rb", "4a", 0, 0.0713, 0], ["Rb", "4a", 0, 0.3945, 0.1932], ["Te", "4a", 0, 0.2801, 0.6434], ["S", "8b", 0.2405, 0.3402, 0.8309]], "relaxed_in": "r²SCAN+rVV10", "starting_structure": "a calculated one, made by putting other elements into a structure from the Materials Project or the Crystallography Open Database and relaxing it with the learned potential PET-OMat"}, "ground_state": {"method": "r²SCAN+rVV10", "program": "dft", "energy_above_hull_meV_per_atom": 0, "magnetic_order": "none"}, "run_times": {"this_property": ["r²SCAN+rVV10 single point with band energies, 6 runs (10 atoms, 36 k-points): from 8 s (bands at 245 k-points) to 27 s (bands at 251 k-points) on 16 vCPUs, summing to 88 s.", "r²SCAN+rVV10 single point with band energies (10 atoms, 36 k-points, bands at 2 k-points): 14 s on 4 vCPUs (Intel Xeon).", "BoltzTraP2, band interpolation and Boltzmann transport (10 atoms, 4 bands, 746 irreducible k-points): 17 s on 4 vCPUs (AMD EPYC).", "Together these used 26 vCPU-minutes."]}}